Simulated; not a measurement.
{"formula": "TlInZrSe3", "space_group": "P2_1/m", "property": "relaxed structure and formation energy", "method": {"name": "r²SCAN+rVV10", "program": "our DFT code"}, "notes": ["The values with spin–orbit coupling rest on a further run, with no atom moved. All the others leave it out. In our tests on six compounds, our DFT code and VASP differed by 0.01 eV per atom on average in the coupling's effect on the formation energy.", "The hull is built from a list of measured and predicted phases of these elements, in the same method. Most of those were relaxed by a learned potential and then loosely by DFT, which in a few left the potential's cell as it was.", "In our tests the cohesive energies of 22 transition metals missed by 0.4 eV per atom on average, and a compound carries its elements' errors in proportion.", "Without spin–orbit coupling, which lowers free atoms of Tl, Pb, Bi and Po, the cohesive energy is too high.", "A label such as Se1 counts that element's sites, in the structure's order.", "The formation energy is relative to hcp Tl, fcc In, ω-Zr (lower in r²SCAN+rVV10 than its usual form) and trigonal Se.", "Our list of phases has no other structure of this formula, so none was compared."], "caution": "Some of these results are doubtful; see the notes after them.", "structure": {"cell": {"a": 8.898, "b": 3.877, "c": 9.625, "beta": 98.25}, "sites": [["Tl", "2e", 0.1074, 0.25, 0.2058], ["In", "2e", 0.7596, 0.25, 0.5092], ["Zr", "2e", 0.4035, 0.25, 0.8314], ["Se", "2e", 0.1403, 0.25, 0.6705], ["Se", "2e", 0.4873, 0.25, 0.3194], ["Se", "2e", 0.6866, 0.25, -0.0009]], "relaxed_in": "r²SCAN+rVV10", "before_relaxation": {"source": "a calculated one, made by putting other elements into a structure from the Materials Project or the Crystallography Open Database and relaxing it with the learned potential PET-OMat", "space_group": "P2_1/m", "cell": {"a": 8.285, "b": 3.942, "c": 10.859, "beta": 97.48}, "sites": [["Tl", "2e", 0.0733, 0.25, 0.1687], ["In", "2e", 0.7406, 0.25, 0.481], ["Zr", "2e", 0.409, 0.25, 0.8398], ["Se", "2e", 0.1353, 0.25, 0.6877], ["Se", "2e", 0.4583, 0.25, 0.2858], ["Se", "2e", 0.6971, 0.25, 0.0118]]}}, "values": {"formation_energy_eV_per_atom": -1.013, "energy_above_hull_meV_per_atom": 17, "cohesive_energy_eV_per_atom": 4.19, "band_gap_eV": 0.39, "gap_is_direct": false, "least_direct_gap_eV": 0.4, "density_g_per_cm3": 6.54, "volume_Å3_per_atom": 27.38, "magnetic_order": "none", "formation_energy_with_spin_orbit_eV_per_atom": -0.988, "band_gap_with_spin_orbit_eV": 0.33, "least_direct_gap_with_spin_orbit_eV": 0.39, "dimensions_of_bonding": 3, "is_polar": false, "nearest_neighbours_Å": {"Zr–Se": 2.62, "In–Se": 2.82, "Tl–Se": 3.28}, "neighbours": {"Tl": "5 Se (2 at 3.28, 1 at 3.40 and 2 at 3.47 Å) and 2 In at 3.43 Å [1 more Se at 3.98 Å]", "In": "6 Se (3 at 2.82 to 2.83 and 3 at 3.51 to 3.52 Å) and 2 Tl at 3.43 Å", "Zr": "6 Se at 2.62 to 2.79 Å [ZrSe₆ octahedron]", "Se1": "1 Zr at 2.62 Å, 3 In (2 at 2.83 and 1 at 3.52 Å) and 2 Tl at 3.28 Å", "Se2": "2 Zr at 2.69 Å, 3 In (1 at 2.82 and 2 at 3.51 Å) and 1 Tl at 3.40 Å", "Se3": "3 Zr (2 at 2.73 and 1 at 2.79 Å) and 2 Tl at 3.47 Å"}, "shortest_distances_of_other_pairs_Å": {"Tl–Tl": 3.88, "In–In": 3.88, "Zr–Zr": 3.88, "In–Zr": 3.9}, "lowest_mixture_of_other_formulas": [{"formula": "TlZrSe2", "space_group": "P-3m1", "share_of_atoms": 0.667, "formation_energy_eV_per_atom": -1.217, "structure_is_from": "Alexandria"}, {"formula": "InSe", "space_group": "R3m", "share_of_atoms": 0.333, "formation_energy_eV_per_atom": -0.654, "structure_is_from": "the Materials Project"}], "energy_above_that_mixture_meV_per_atom": 17}, "notes_on_the_results": {"notes": ["DFT reaches this structure both by itself and after a learned potential has taken the relaxation's first steps. No distortion of lower symmetry was looked for, except any that an order of spins or orbitals brings, so the crystal may be unstable against one.", "With a gap as narrow as this crystal's, r²SCAN+rVV10 can put the wrong valley lowest, as it does in Ge.", "The crystal's relaxation moved far from the starting structure.", "Through its 5 Se, Tl shares edges with 2 Tl, 3 In and 3 Zr, and corners with 3 In and 4 Zr. Through its 6 Se, In shares edges with 3 Tl, 6 In and 3 Zr, and corners with 3 Tl and 3 Zr. Through its 6 Se, Zr shares edges with 3 Tl, 3 In and 4 Zr, and corners with 4 Tl and 3 In.", "The crystal's strongest bonds, judged by their lengths, formed layers before its relaxation, and now form a three-dimensional network. A bond that joins them, Tl–In, has shortened from 4.38 to 3.43 Å.", "No moments survive from a start with parallel spins.", "The band gap is indirect, from a point near k = (0.33, 0, 0.32) to the zone-boundary point k = (0.5, 0, −0.5). At their nearest, the two edges' k-points lie 0.18 Å⁻¹ apart. The least direct gap lies at a point near k = (0.33, 0, 0.32). Here k is in the reciprocal axes of the conventional cell.", "Spin–orbit coupling changes the gap by at most a third, and on average narrows the direct gaps by under a third of the least one, so the bands are taken not to be inverted by it.", "In r²SCAN+rVV10, a gap as narrow as this crystal's is often half the real one, or less."], "on_the_method": {"known_error": "On compounds with a large volume per atom in our tests, it missed measured formation enthalpies by 0.06 eV per atom and volumes by 1.7% on average. Its competing phases and elements may have used any of our builds. Put on one zero, their energies agreed within 0.13 meV per atom in nine of ten, but about one magnetic run in fifty ended in another state."}}, "run_times": {"relaxation_and_ground_state": ["The learned potential PET-MAD, first guess at the structure, which DFT may not use (12 atoms): 12 s on 4 vCPUs (AMD EPYC).", "Our DFT code, r²SCAN+rVV10 single point, 3 runs (12 atoms): from 26 s (30 k-points, spin-polarised) to 29 s (48 k-points) on 4 vCPUs (Intel Xeon), summing to 82 s.", "Our DFT code, r²SCAN+rVV10 single point, 2 runs (12 atoms, 128 k-points): 7 to 8 s each on 16 vCPUs.", "Our DFT code, r²SCAN+rVV10 relaxation, 5 runs (12 atoms): from 8 s (30 k-points, 7 steps) to 28 s (60 k-points, 10 steps) on 16 vCPUs, summing to 79 s.", "Our DFT code, r²SCAN+rVV10 single point with band energies, 2 runs (12 atoms, 72 k-points): 13 s (bands at 28 k-points) and 29 s (bands at 136 k-points) on 16 vCPUs (Intel Xeon).", "Our DFT code, r²SCAN+rVV10+SOC single point with band energies, 2 runs (12 atoms, 48 k-points): 26 s (bands at 13 k-points) and 33 s (with a search for the band edges over many further k-points) on 16 vCPUs (Intel Xeon).", "Together these used 58 vCPU-minutes."]}}